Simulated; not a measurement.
{"formula": "TlErCdCl6", "space_group": "P-31c", "property": "effective masses", "method": {"name": "r²SCAN+rVV10 without spin–orbit coupling or phonons, as the bare bands' conductivity masses, averaged over each edge's carriers at 300 K", "program": "Our DFT code and BoltzTraP2 26.3.1", "known_error": "We have no test with 4f electrons in the core, and in our tests against HSE06 with spin–orbit coupling, r²SCAN's mean masses were 8% off for the electrons of 12 semiconductors and 13% off for the holes of nine, which were mostly too light."}, "notes": ["A carrier's mass is the harmonic mean over directions.", "The distance to the next band is the least at one k-point, among the states within 0.1 eV of the edge.", "Spin–orbit coupling on its heavy atoms can change the masses markedly.", "Real 4f levels, which are left out, can lie within the gap, and then take the place of a band edge.", "The remaining notes are on the crystal's structure and ground state.", "Er is calculated as trivalent, with its 4f electrons held in the core, so their moment and levels are left out. Its PAW file is pslibrary's, regenerated with an added f projector that was set by agreement with VASP.", "The gap in r²SCAN+rVV10 is usually too narrow, but the 4f levels that are left out, above all Pr's and Tb's, can really lie inside a wide gap, and make the real one narrower still.", "The ground state's values with spin–orbit coupling are our DFT code's without it, plus the changes that VASP finds in r²SCAN, since our DFT code can't add it with our PAW files that hold 4f electrons in the core."], "structure": {"cell": {"a": 6.83, "c": 13.353}, "sites": [["Tl", "2b", 0, 0, 0], ["Er", "2c", "1/3", "2/3", 0.25], ["Cd", "2d", "2/3", "1/3", 0.25], ["Cl", "12i", 0.0021, 0.3775, 0.1369]], "relaxed_in": "r²SCAN+rVV10", "starting_structure": "a calculated one from the Alexandria database"}, "values": {"electron_mass_mₑ": 0.75, "electron_masses_by_direction_mₑ": {"in the ab plane": 0.6, "along c": 1.5}, "electron_density_of_states_mass_mₑ": 0.77, "effective_density_of_conduction_states_at_300_K_per_cm3": 1.7e+19, "conduction_bottom_at": "Γ", "distance_to_the_next_conduction_band_eV": 0.14, "hole_mass_mₑ": 1.3, "hole_masses_by_direction_mₑ": {"in the ab plane": 1.9, "along c": 0.86}, "hole_density_of_states_mass_mₑ": 2.4, "effective_density_of_valence_states_at_300_K_per_cm3": 9.3e+19, "valence_top_at": "Γ", "distance_to_the_next_valence_band_eV": 0.33}, "ground_state": {"method": "r²SCAN+rVV10", "program": "our DFT code", "energy_above_hull_meV_per_atom": 29, "magnetic_order_without_4f_moments": "none"}, "run_times": {"this_property": ["Our DFT code, r²SCAN+rVV10 single point with band energies, 6 runs (18 atoms, 32 k-points): from 9 s (bands at 17 k-points) to 79 s (bands at 320 k-points) on 16 vCPUs (Intel Xeon), summing to 4.0 min.", "BoltzTraP2, band interpolation and Boltzmann transport (18 atoms, 4 bands, 478 irreducible k-points): 8 s on 4 vCPUs (AMD EPYC).", "Together these used 65 vCPU-minutes."]}}